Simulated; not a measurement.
{"formula": "Rb2SrMgBi2", "space_group": "Pmc2_1", "property": "relaxed structure and formation energy", "method": {"name": "r²SCAN+rVV10", "program": "our DFT code"}, "notes": ["The values with spin–orbit coupling rest on a further run, with no atom moved. All the others leave it out. In our tests on six compounds, our DFT code and VASP differed by 0.01 eV per atom on average in the coupling's effect on the formation energy.", "The hull is built from a list of measured and predicted phases of these elements, in the same method. Most of those were relaxed by a learned potential and then loosely by DFT, which in a few left the potential's cell as it was.", "Without spin–orbit coupling, which lowers free atoms of Tl, Pb, Bi and Po, the cohesive energy is too high.", "A label such as Rb1 counts that element's sites, in the structure's order.", "The formation energy is relative to bcc Rb, fcc Sr (ferromagnetic in r²SCAN+rVV10, unlike the real metal; the moments lower that metal by about 8 meV per Sr atom), hcp Mg and rhombohedral Bi.", "Our list of phases has no other structure of this formula, so none was compared.", "Its two gaps alone don't show whether spin–orbit coupling has inverted the bands.", "Without spin–orbit coupling, the gap in r²SCAN+rVV10 of a compound of Pb, Bi or Po can be far wider than the real one, as it is in PbTe and Bi₂Te₃.", "With spin–orbit coupling a gap in r²SCAN+rVV10 is usually too narrow, unless the bands are inverted, so it needn't be nearer the real one than the gap without."], "caution": "Some of these results are doubtful; see the notes after them.", "values": {"formation_energy_eV_per_atom": -0.731, "energy_above_hull_meV_per_atom": 18, "cohesive_energy_eV_per_atom": 2.48, "band_gap_eV": 0.49, "gap_is_direct": true, "least_direct_gap_eV": 0.49, "density_g_per_cm3": 5.26, "volume_Å3_per_atom": 36.87, "magnetic_order": "none", "formation_energy_with_spin_orbit_eV_per_atom": -0.713, "band_gap_with_spin_orbit_eV": 0.09, "least_direct_gap_with_spin_orbit_eV": 0.09, "dimensions_of_bonding": 3, "is_polar": true, "nearest_neighbours_Å": {"Mg–Bi": 3.01, "Sr–Bi": 3.4, "Rb–Bi": 3.54}, "neighbours": {"Rb1": "4 Bi (1 at 3.54, 2 at 3.56 and 1 at 3.73 Å), 4 Rb (2 at 3.71 and 2 at 3.89 Å), 2 Sr at 4.12 and 4.20 Å and 2 Mg at 4.16 Å", "Rb2": "5 Bi (2 at 3.68, 1 at 3.96 and 2 at 4.25 Å), 6 Rb (2 at 3.71, 2 at 3.89 and 2 at 4.46 Å) and 2 Mg at 4.04 and 4.32 Å", "Sr": "5 Bi (1 at 3.40, 2 at 3.47 and 2 at 3.58 Å), 2 Mg at 3.61 Å and 2 Rb at 4.12 and 4.20 Å [2 more Mg at 4.08 Å]", "Mg": "4 Bi (2 at 3.01, 1 at 3.03 and 1 at 3.15 Å), 2 Sr at 3.61 Å and 4 Rb (1 at 4.04, 2 at 4.16 and 1 at 4.32 Å) [2 more Sr at 4.08 Å]", "Bi1": "2 Mg at 3.01 Å (117° apart), 1 Sr at 3.40 Å and 6 Rb (4 at 3.54 to 3.73 and 2 at 4.25 Å) [1 more Sr at 4.10 Å]", "Bi2": "2 Mg at 3.03 and 3.15 Å (123° apart), 4 Sr (2 at 3.47 and 2 at 3.58 Å) and 3 Rb (2 at 3.56 and 1 at 3.96 Å)"}, "lowest_mixture_of_other_formulas": [{"formula": "RbMgBi", "space_group": "P4/nmm", "share_of_atoms": 0.5, "formation_energy_eV_per_atom": -0.618, "structure_is_by_analogy": true}, {"formula": "RbSrBi", "space_group": "Pnma", "share_of_atoms": 0.5, "formation_energy_eV_per_atom": -0.882, "structure_is_from": "OQMD"}], "energy_above_that_mixture_meV_per_atom": 18}, "structure": {"cell": {"a": 5.146, "b": 10.293, "c": 8.354}, "sites": [["Rb", "2a", 0, 0.1589, 0], ["Rb", "2b", 0.5, 0.0753, 0.3033], ["Sr", "2a", 0, 0.4582, 0.3268], ["Mg", "2b", 0.5, 0.3305, 0.671], ["Bi", "2a", 0, 0.1982, 0.5787], ["Bi", "2b", 0.5, 0.3953, 0.0395]], "relaxed_in": "r²SCAN+rVV10", "before_relaxation": {"source": "a calculated one from the Alexandria database", "space_group": "Pmc2_1", "cell": {"a": 5.23, "b": 10.505, "c": 8.552}, "sites": [["Rb", "2a", 0, 0.161, 0], ["Rb", "2b", 0.5, 0.0864, 0.3165], ["Sr", "2a", 0, 0.4592, 0.336], ["Mg", "2b", 0.5, 0.3322, 0.6793], ["Bi", "2a", 0, 0.2009, 0.5868], ["Bi", "2b", 0.5, 0.3967, 0.0472]]}}, "notes_on_the_results": {"notes": ["DFT reaches this structure both by itself and after a learned potential has taken the relaxation's first steps. No distortion of lower symmetry was looked for, except any that an order of spins or orbitals brings, so the crystal may be unstable against one.", "With a gap as narrow as this crystal's, r²SCAN+rVV10 can put the wrong valley lowest, as it does in Ge.", "No moments survive from a start with parallel spins.", "The band gap is direct, at Γ."], "on_the_method": {"known_error": "On compounds with a large volume per atom in our tests, it missed measured formation enthalpies by 0.06 eV per atom and volumes by 1.7% on average. Its competing phases and elements may have used any of our builds. Put on one zero, their energies agreed within 0.13 meV per atom in nine of ten, but about one magnetic run in fifty ended in another state."}}, "run_times": {"relaxation_and_ground_state": ["The learned potential PET-MAD, first guess at the structure, which DFT may not use (12 atoms): 11 s on 4 vCPUs (AMD EPYC).", "Our DFT code, r²SCAN+rVV10 single point, 3 runs (12 atoms): from 30 s (45 k-points) to 51 s (24 k-points, spin-polarised) on 4 vCPUs (Intel Xeon), summing to 2.1 min.", "Our DFT code, r²SCAN+rVV10 relaxation, 3 runs (12 atoms): from 5 s (24 k-points, 5 steps) to 23 s (54 k-points, 6 steps) on 16 vCPUs, summing to 34 s.", "Our DFT code, r²SCAN+rVV10 single point with band energies (12 atoms, 48 k-points, bands at 87 k-points): 10 s on 16 vCPUs (AMD EPYC).", "Our DFT code, r²SCAN+rVV10 single point with band energies (12 atoms, 48 k-points, bands at 4 k-points): 37 s on 4 vCPUs (Intel Xeon).", "Our DFT code, r²SCAN+rVV10+SOC single point with band energies, 2 runs (12 atoms, 45 k-points): 27 s (with a search for the band edges over many further k-points) and 30 s (bands at 11 k-points) on 16 vCPUs (Intel Xeon).", "Together these used 38 vCPU-minutes."]}}